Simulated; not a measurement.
{"formula": "NpH2", "space_group": "Fm-3m", "property": "surface energy and work function", "of": {"face": "(1 1 0)", "termination": "half a plane of NpH2, with NpH2 at 1.87 Å beneath it as cut"}, "method": {"name": "r²SCAN on a slab", "program": "dft", "known_error": "In our r²SCAN tests on four faces of Fe and Ni, work functions were 0.25 to 1.0 eV too low, and Fe's mean surface energy matched measurement; other magnets' are untested."}, "notes": ["The slab was started in the crystal's magnetic order, and no other was tried at the face.", "Its f electrons can settle in other orbitals than the crystal's, which isn't checked directly. In our tests that moved a metal's surface energy by about 0.1 J/m², and made an oxide's far too high.", "The surface stress is rough: in our test on one face of a metal, it went from 0.8 to 1.9 N/m with the mesh and the thickness.", "The moments are sizes, for each element's outermost atoms, however deep those lie. Each is within a sphere whose radius is about 0.4 of its atom's shortest bond, so a change in that bond at the face changes the value by that alone.", "The cut leaves half of one plane on each side, and a face that ends in a whole plane can have very different values.", "The cut breaks 19.7 Np–H (2.31 to 2.32 Å) bonds per nm², for the two new faces together.", "The slab is bare and stoichiometric. A learned potential (PET-OMat) chose its cut and starting positions, from which r²SCAN relaxed it. A reconstruction may have been missed, and no other thickness was tried.", "The values leave out spin–orbit coupling.", "The remaining notes are on the crystal's structure and ground state.", "A real form can lie above another if it is made at high pressure or temperature. DFT can also misrank two forms, as r²SCAN puts rutile above anatase, and hcp Co above bcc.", "A partly filled 5f shell has several states in r²SCAN, and a calculation can end in one that is up to 0.1 eV per atom above the lowest, with another gap and another ranking of the magnetic orders. In our tests, r²SCAN's volumes for metals with moments on uranium, plutonium or americium ran from 6% too small to 15% too large.", "The ground state's moments on neptunium are the spins alone, without the orbital moments that spin–orbit coupling brings. The real moments on neptunium, and their order, may be quite different, and in many such metals they vanish.", "DFT can miss strong correlation in the 5f bands of neptunium, so the real states at the Fermi level may be quite different.", "r²SCAN can give a metal moments that are too large, or that the real one lacks, and can choose the wrong order."], "caution": "Some of these results are doubtful; see the notes after them.", "structure": {"cell": {"a": 5.34}, "sites": [["Np", "4a", 0, 0, 0], ["H", "8c", 0.25, 0.25, 0.25]], "relaxed_in": "r²SCAN", "starting_structure": "a calculated one from the Materials Project", "slab": {"atoms": 36, "thickness_A": 11.2, "surface_cell": {"a": 3.75, "b": 10.84, "gamma": 90.0}}}, "values": {"surface_energy_J_per_m2": 0.98, "work_function_eV": 2.09, "tensile_surface_stress_averaged_over_directions_N_per_m": -0.1, "outer_atoms_move_out_from_slab_middle_A": {"Np": -0.11, "H": 0.09}, "moment_within_spheres_of_topmost_atoms_μB": {"Np": 3.26}, "their_moment_within_spheres_in_the_crystal_μB": {"Np": 3.26}}, "ground_state": {"method": "r²SCAN", "program": "dft", "energy_above_hull_meV_per_atom": 20, "magnetic_order": "antiferromagnetic"}, "notes_on_the_results": {"notes": ["The final run, on a finer mesh than the relaxation's, leaves forces of up to 0.16 eV/Å, so the moves are rough.", "Another cut of this face gives 1.04 J/m².", "The remaining notes are on the crystal's structure and ground state.", "The crystal lies 20 meV per atom above another structure of this formula, one built by analogy with a form of ThH₂, in space group Fm-3m too but with its atoms arranged differently.", "In its magnetic order, a distortion strains the crystal by up to 1.5%, which is averaged out in the structure that is given.", "Spin–orbit coupling takes the ground state's density of states at the Fermi level from 0.28 to 0.35 per eV per atom."]}, "run_times": {"this_property": ["The learned potential PET-OMat, first guess at the structure, which DFT may not use (12 atoms): 11 s on 4 vCPUs (Intel Xeon).", "The learned potential PET-OMat, screening and relaxations of candidate slabs, 4 runs: from 53 s (at most 96 atoms, 1 face) to 2.9 min (at most 96 atoms, 6 faces) on 16 vCPUs, summing to 6.8 min.", "r²SCAN relaxation in a fixed cell, 5 runs (spin-polarised, cell with vacuum): from 1.7 min (12 atoms, 100 k-points, 6 steps) to 28 min (36 atoms, 40 k-points, 6 steps) on 16 vCPUs (AMD EPYC), summing to 76 min.", "r²SCAN single point, 8 runs (spin-polarised): from 27 s (12 atoms, 1,350 k-points) to 11 min (48 atoms, 75 k-points, cell with vacuum) on 16 vCPUs (AMD EPYC), summing to 29 min.", "r²SCAN single point (36 atoms, 75 k-points, spin-polarised, cell with vacuum): 6.4 min on 32 vCPUs (AMD EPYC).", "Together these used 33 vCPU-hours.", "These runs were for 5 cuts of its faces together."]}}